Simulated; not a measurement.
{"formula": "Ti4GaC2P", "space_group": "P-6m2", "property": "orbital make-up of the electronic states", "method": {"name": "r²SCAN, with Löwdin's projections of the states", "program": "our DFT code", "known_error": "In our tests on 61 crystals, our DFT code and VASP agreed within 0.05 eV on a centre and 1 point on a share nine times in ten, but another choice of orbitals often changes a share by 10 to 60% of itself, and typically moves a centre by 0.1 eV, or by 0.3 for an early metal's d and 0.7 for a metal's p."}, "notes": ["Our DFT code projects the states on free atoms' orbitals, made orthogonal by Löwdin's method, and our own script averages over energy, so counts and shares are approximate.", "A shell's centre is the mean energy of the middle 80% of its filled states, over all its element's atoms, and its marks are the means around their 10% and 90% points. Its count includes its share of the bonds, so a formally empty shell has one too.", "Energies are from the Fermi level, and states are counted down to −17 eV. A shell may have gaps between its marks, so its centre is a mean and needn't be a level. Weight in a distant band can pull a mark far out, and the centre too.", "Densities of states are of both spins, and are converged to about 5%, except beside narrow peaks and in dips. Those at the Fermi level are averaged over about 0.1 eV, so beside a steep edge they take in its tail.", "The rest of the states lies in shells that aren't named, such as most elements' outer s, or in no orbital, as between the atoms. Most metals' empty p shells aren't projected on, so their neighbours' counts and shares take in part of that weight."], "structure": {"cell": {"a": 3.128, "c": 12.392}, "sites": [["Ti", "2g", 0, 0, 0.3607], ["Ti", "2h", "1/3", "2/3", 0.1748], ["Ga", "1a", 0, 0, 0], ["C", "2i", "2/3", "1/3", 0.2648], ["P", "1d", "1/3", "2/3", 0.5]], "relaxed_in": "r²SCAN", "starting_structure": "a calculated one from the Open Quantum Materials Database"}, "values": {"filled_shells": {"Ti 3d": {"electrons_per_atom": 2.8, "centre_eV": -2.45, "lower_mark_eV": null, "upper_mark_eV": -0.4}, "Ga 4s": {"electrons_per_atom": 1.3, "centre_eV": -5.8, "lower_mark_eV": -8.3, "upper_mark_eV": -2.7}, "Ga 4p": {"electrons_per_atom": 2.3, "centre_eV": -2.32, "lower_mark_eV": null, "upper_mark_eV": -0.8}, "C 2p": {"electrons_per_atom": 3.4, "centre_eV": -3.31, "lower_mark_eV": -4.8, "upper_mark_eV": -2.3}, "P 3p": {"electrons_per_atom": 3.8, "centre_eV": -3.39, "lower_mark_eV": -5.7, "upper_mark_eV": -0.8}}, "states_at_the_fermi_level_per_eV_per_atom": 0.5, "mean_states_per_eV_per_atom_in_ranges_from_the_fermi_level": {"−1.5 to 0 eV": 0.53, "−0.3 to 0 eV": 0.5, "0 to 0.3 eV": 0.42, "0 to 1.5 eV": 0.41}, "shares_at_the_fermi_level_percent": {"Ti 3d": 82, "P 3p": 7, "Ga 4p": 4, "C 2p": 3, "Ga 4s": 1, "the rest": 4}, "states_at_the_fermi_level_per_eV_per_atom_of_its_element": {"Ti 3d": 0.82, "Ga 4s": 0.022, "Ga 4p": 0.17, "C 2p": 0.055, "P 3p": 0.26}}, "ground_state": {"method": "r²SCAN", "program": "our DFT code", "energy_above_hull_meV_per_atom": 47, "magnetic_order": "none"}, "notes_on_the_results": {"notes": ["Part of Ti 3d lies far down, among the s bands, which pull its lower mark down to −7.0 eV, so that isn't given as a value.", "Part of Ga 4p lies far down, among the s bands, which pull its lower mark down to −6.8 eV, so that isn't given as a value.", "Within 1.5 eV of the Fermi level the density of states, per eV and atom and averaged over about 0.1 eV, is highest (1.21) at −1.15 eV. It stays above half of that from −1.28 to −1.02 eV. Within 1.5 eV of the Fermi level it is lowest (0.26) at +0.60 eV."]}, "run_times": {"this_property": ["Our DFT code, r²SCAN single point with density of states (8 atoms, 507 k-points, 3,456-point k-mesh for the density of states): 50 s on 4 vCPUs (AMD EPYC)."]}}